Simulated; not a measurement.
{"formula": "Ca4YO(BO3)3", "space_group": "Cm", "property": "refractive index and optical absorption", "method": {"name": "r²SCAN by independent particles, moved to HSE06's gap, without excitons, local fields, phonons or spin–orbit coupling", "program": "dft", "known_error": "In our tests on 54 crystals with direct gaps over 1.2 eV, it missed the refractive index measured below the gap by 3% on average, while Abbe numbers were about a quarter too high, and absorption near the edge was often only half the measured."}, "notes": ["The onsets share the error of HSE06's gap. In our tests on 19 crystals other than halides to which it gave over 6 eV, HSE06 missed the measured gap, mostly an edge of absorption, by 0.65 eV on average, and was usually too narrow.", "The remaining notes are on the crystal's structure and ground state.", "The gap in r²SCAN is typically 20 to 30% too narrow, by our tests."], "values": {"refractive_index_at_long_wavelengths": 1.71, "electronic_permittivity": 2.92, "refractive_index_at_589_nm": 1.73, "refractive_index_at_589_nm_by_polarisation": {"at 19° from c": 1.71, "along b": 1.73, "at 30° from a": 1.74}, "birefringence_at_long_wavelengths": 0.03, "birefringence_at_589_nm": 0.031, "abbe_number": 59, "onset_of_direct_absorption_at_1_per_μm_eV": 6.98, "onset_above_band_gap_eV": 0.73, "onset_of_direct_absorption_at_10_per_μm_eV": 7.59, "direct_absorption_at_589_nm_per_μm": 0, "efficiency_of_an_ideal_solar_cell_0.5_μm_thick_by_direct_absorption_percent": 0.0}, "measured": ["Measured on YCa4O(BO3)3 (Cm): refractive index 1.7256 (single crystal, at 1061 nm, greatest principal value, Nd-doped).", "Measured on YCa4O(BO3)3 (Cm): refractive index 1.7152 (single crystal, at 1061 nm, middle principal value, Nd-doped).", "Measured: size of the birefringence 0.041 (single crystal, at 1064 nm).", "Measured: size of the birefringence 0.043 (single crystal, at 532 nm)."], "structure": {"cell": {"a": 8.056, "b": 15.989, "c": 3.524, "beta": 101.22}, "sites": [["Ca", "4b", 0, 0.1121, 0], ["Ca", "4b", 0.1206, 0.317, 0.326], ["Y", "2a", 0.3615, 0, 0.6756], ["B", "2a", 0.7316, 0, 0.3722], ["B", "4b", 0.3081, 0.194, 0.7538], ["O", "2a", 0.1898, 0, 0.0958], ["O", "2a", 0.557, 0, 0.2762], ["O", "4b", 0.1494, 0.1729, 0.5569], ["O", "4b", 0.3179, 0.4254, 0.4201], ["O", "4b", 0.3297, 0.2684, 0.9514], ["O", "4b", 0.4442, 0.1411, 0.7492]], "relaxed_in": "r²SCAN", "starting_structure": "a calculated one from the Materials Project"}, "ground_state": {"method": "r²SCAN", "program": "dft", "energy_above_hull_meV_per_atom": 2, "magnetic_order": "none"}, "notes_on_the_results": {"notes": ["Every transition is moved up by 1.11 eV, which makes the least direct gap 6.25 eV, as in HSE06. That is also its band gap.", "The transition across r²SCAN's least direct gap, at Γ, is weak: its Kane energy 2|p|²/m is 0.05 eV, as a mean over polarisations. The first transition at that point whose mean Kane energy is 1 eV or more lies 0.81 eV higher.", "Direct absorption that is under 1 per μm, but can still matter in a thick piece, begins at the least direct gap of 6.25 eV.", "Some polarisation reaches 1 per μm at 6.92 eV, and at 7.05 eV all of them do, a spread of 0.13 eV. The first polarisation lies at 43° from c and the last at 5° from a, 54° apart.", "Up to 13 eV, the mean ε₂, smoothed, has peaks of 4.1 at 9.8 eV and 4.0 at 11.9 eV."]}, "run_times": {"this_property": ["HSE06 single point with band energies (18 atoms, 24 k-points, bands at 3 k-points): 24 s on 16 vCPUs (AMD EPYC).", "r²SCAN single point with independent-particle optics, 2 runs (18 atoms, 81 k-points): 38 s (1 k-point for the optics, 58 empty bands) and 19 min (76 empty bands) on 4 vCPUs.", "Together these used 85 vCPU-minutes."]}}